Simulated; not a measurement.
{"material": "amorphous SiO₂/largely crystalline HfO₂ with an oxide layer of 75% Zr and 25% Y", "family": "dipole layers between amorphous silica and largely crystalline hafnia", "design": {"dopant": "Y", "codopant": "Zr", "share": 75}, "added_cations_1e14_per_cm2": {"Y": 1.81, "Zr": 5.44}, "method": "Learned potentials made this structure. NEP89 quenched the two films, and PET-MAD relaxed them, and then, with every mass set to 25 u, melted the middle of the stack at 5000 K, held it at 3200 K for 4.5 ps, cooled it to 1400 K in 9 ps and then to 100 K, and relaxed it. r²SCAN at 500 eV (PAW, Γ point, dipole correction) then relaxed it for up to 12 steps, towards 0.12 eV/Å. Atoms tagged 0 stayed where the potentials put them, and those tagged 2 moved as one body. The undoped stacks' and crystalline oxides' values were calculated beforehand in the DFT code, with the same PAW files. A threshold shift is the vacuum step of a blank, which is the same stack with a layer of HfO₂, less this stack's.", "check_against_measurements": "This method missed its check: for six elements, differences between mean shifts were 0.32 V off, where 0.25 was allowed and predicting no change gives 0.44. That supports a large change's direction, and not its size. The other quantities are unchecked. Measured with Y alone, in other stacks: −0.14 V for 0.1 nm of its oxide, and −0.22 V for 0.7 nm (Zheng et al., IEEE Transactions on Electron Devices, 2022). No measured shift was compared for Zr.", "limits": "There is no silicon channel, gate metal or fixed charge, and the layer was put at the interface by hand. The potentials have no explicit long-range electrostatics. PET-MAD's energies favour large dipoles more than r²SCAN's do, so it probably exaggerates differences between layers. The slab's free faces can set its gap. The melt's height is fixed by an assumed volume for each oxide, which the added thickness mostly repeats.", "note": "This is one small glass. Its step scatters from glass to glass by 0.6 to 1.2 V, depending on the layer, so only the mean of many is a prediction. A state's shares are as the DFT code divides it among the atoms, and another division would give other shares.", "zero_of_the_shifts": "The blank only adds HfO₂ to HfO₂, which should shift nothing, yet its vacuum step lies 0.26 ± 0.05 V from that of the stack with no layer, for an unknown cause. So the zero of these shifts is unsure by about that much, and those from the blank were mostly more negative than the measured ones. This layer's mean shift is negative from the blank and positive from the stack with no layer, so the calculation doesn't show which way it moves a threshold.", "threshold_shift_of_all_cells_V": {"mean": -0.12, "standard_error": 0.061, "cells": 127, "mean_from_the_stack_with_no_layer": 0.141}, "r2SCAN": {"vacuum_step_hafnia_less_silica_eV": -1.059, "slab_gap_eV": 4.036, "highest_filled_state_shares": {"O": 0.94, "Si": 0.0, "Hf": 0.06, "Y": 0.0, "Zr": 0.0}, "lowest_empty_state_shares": {"O": 0.39, "Si": 0.0, "Hf": 0.17, "Y": 0.01, "Zr": 0.42}, "threshold_shift_V": -0.618, "largest_force_left_eV_per_angstrom": 0.066, "dopants": {"Y": {"effective_coordination_number": 4.92, "oxygen_bond_angstrom": 2.244, "share_of_its_oxygens_on_Si": 0.55, "share_of_its_oxygens_on_Hf": 0.55}, "Zr": {"effective_coordination_number": 4.71, "oxygen_bond_angstrom": 2.046, "share_of_its_oxygens_on_Si": 0.38, "share_of_its_oxygens_on_Hf": 0.69}}, "Si_O_Si_bridges": 40, "oxygens_on_one_Si": 16, "O_O_bonds": 0}, "structure_from_the_learned_potentials": {"cell_angstrom": [10.5, 10.5, 29.0], "elements": "O O O O Si O O Si Si Si O O Si O O O O Si Si O O O O O Si Si O Si O O O O O Si Si Si O Si Si Si Si O O O O O O Si O O O O O O O O O O Si Si Si O O Si O O Si O O O Si O O O Hf O O Hf O O O Hf O O Hf O Hf Hf O O O O Hf Hf Hf O O O Hf Hf O O O O O O O Hf Hf Hf Hf O O Hf Hf O O O O Hf O O Hf Hf O Hf O Hf O O O Hf O O O O O O Hf O O O O O O O Y O Y O Zr O O O Zr Zr O Zr O O O O O Zr O O Zr", "tags": "01001011111001110110111010011010100000000111001001101010000100000110111021211212122221222112111221122222221111111222111112112112121212122222121111111111111111111111111", "positions_angstrom": [[6.782, 2.084, 7.303], [9.34, 1.077, 10.074], [2.41, 1.189, 8.1], [6.141, 0.869, 5.063], [3.406, 7.727, 13.044], [6.708, 7.78, 6.331], [4.277, 7.684, 11.657], [10.027, 3.916, 11.871], [10.252, 5.559, 9.571], [6.925, 5.204, 15.963], [6.037, 6.556, 16.073], [4.824, 8.987, 5.184], [7.979, 6.825, 6.75], [5.411, 2.877, 11.524], [4.736, 5.874, 9.899], [4.546, 7.572, 14.23], [10.348, 5.186, 7.985], [2.442, 0.454, 9.554], [8.205, 7.485, 9.68], [9.706, 1.882, 7.705], [1.228, 0.522, 10.651], [10.144, 0.546, 14.783], [8.707, 5.963, 10.01], [5.014, 4.557, 7.5], [4.793, 2.19, 10.221], [10.426, 5.354, 6.369], [1.465, 5.712, 5.918], [0.752, 6.349, 13.574], [2.187, 9.354, 9.155], [2.702, 5.34, 8.195], [0.717, 6.695, 10.181], [10.083, 3.88, 5.813], [8.447, 3.868, 12.059], [9.359, 0.531, 8.54], [7.016, 2.098, 5.69], [4.957, 0.007, 5.791], [5.346, 5.989, 5.241], [6.513, 0.741, 8.16], [1.21, 9.049, 7.823], [5.143, 7.518, 5.851], [9.977, 2.309, 6.159], [6.611, 7.613, 10.111], [0.184, 5.028, 12.864], [2.387, 6.44, 13.32], [9.336, 6.486, 5.874], [7.905, 10.429, 8.178], [3.686, 0.987, 10.398], [2.366, 6.455, 7.068], [0.948, 1.643, 5.824], [0.171, 7.815, 13.245], [6.011, 1.333, 9.559], [7.331, 5.355, 6.939], [9.056, 8.593, 10.43], [8.602, 1.874, 5.35], [4.014, 3.392, 9.452], [1.222, 7.476, 7.614], [6.362, 3.542, 5.29], [3.753, 7.246, 6.714], [2.174, 0.802, 6.504], [5.484, 6.818, 10.953], [5.979, 4.816, 6.22], [10.334, 9.829, 8.099], [5.356, 10.391, 7.389], [4.13, 4.898, 8.816], [1.809, 9.721, 6.476], [8.182, 3.564, 18.759], [8.931, 3.842, 17.401], [3.577, 0.885, 5.684], [0.011, 4.157, 10.356], [6.174, 5.988, 12.204], [10.347, 1.062, 11.34], [8.545, 7.534, 8.069], [7.642, 5.562, 22.11], [8.015, 10.451, 19.094], [2.39, 6.681, 22.407], [2.403, 6.528, 20.318], [0.506, 6.675, 17.896], [9.392, 1.43, 22.408], [6.07, 9.032, 19.469], [7.64, 8.088, 21.918], [5.495, 3.246, 14.296], [4.14, 4.098, 23.507], [4.132, 2.841, 21.924], [5.89, 8.054, 23.87], [2.39, 1.432, 22.408], [5.157, 9.176, 16.684], [5.892, 6.68, 22.402], [4.14, 9.347, 23.505], [2.393, 5.247, 23.937], [7.519, 1.707, 13.673], [10.01, 9.23, 19.684], [0.637, 8.088, 21.921], [8.062, 8.51, 19.867], [4.161, 7.44, 16.358], [4.009, 1.996, 19.394], [5.894, 5.246, 23.931], [0.638, 2.838, 21.926], [5.826, 6.553, 20.333], [3.615, 0.156, 16.637], [5.891, 1.43, 22.407], [9.391, 2.802, 23.879], [2.388, 8.054, 23.876], [5.89, 10.494, 23.934], [2.392, 10.496, 23.935], [4.14, 0.315, 22.115], [7.64, 2.838, 21.923], [0.568, 0.978, 17.792], [9.401, 7.425, 16.53], [7.654, 1.858, 19.596], [0.64, 0.422, 19.656], [4.116, 8.834, 19.794], [2.71, 8.786, 15.938], [8.286, 7.691, 14.964], [0.64, 9.343, 23.506], [7.641, 9.342, 23.504], [9.391, 10.493, 23.935], [8.058, 8.187, 17.817], [8.399, 5.324, 16.787], [4.01, 7.332, 18.434], [6.827, 9.954, 17.526], [9.338, 6.897, 20.269], [7.641, 0.313, 22.117], [1.157, 9.565, 14.661], [6.76, 2.012, 15.601], [9.39, 8.051, 23.873], [0.696, 7.585, 19.743], [2.311, 1.476, 20.272], [7.642, 4.096, 23.503], [4.257, 3.948, 19.027], [9.39, 5.245, 23.933], [4.065, 0.007, 18.675], [0.641, 4.095, 23.51], [5.798, 1.592, 20.304], [5.89, 2.806, 23.875], [2.069, 0.727, 15.39], [0.641, 0.312, 22.116], [0.643, 5.56, 22.117], [2.389, 2.805, 23.88], [9.393, 6.679, 22.404], [4.132, 8.09, 21.921], [9.547, 1.49, 20.32], [4.14, 5.564, 22.116], [6.609, 1.469, 17.708], [2.032, 9.202, 19.695], [0.051, 3.844, 17.535], [3.274, 5.532, 16.483], [0.525, 8.554, 11.15], [9.937, 10.359, 12.344], [3.942, 3.37, 15.828], [8.781, 2.709, 16.212], [1.311, 5.191, 16.644], [7.295, 5.192, 14.38], [2.475, 9.045, 13.063], [6.205, 3.903, 16.566], [6.661, 7.286, 13.915], [4.203, 5.69, 19.792], [0.079, 8.848, 16.116], [0.422, 1.909, 16.084], [4.903, 1.197, 15.605], [3.319, 2.057, 17.471], [1.688, 3.486, 15.552], [0.083, 2.406, 12.19], [7.04, 9.017, 13.087], [8.317, 10.412, 13.786], [7.554, 0.02, 15.711], [0.384, 6.156, 15.19], [6.616, 3.813, 12.764]]}, "structure_after_r2SCAN": {"cell_angstrom": [10.5, 10.5, 29.0], "elements": "O O O O Si O O Si Si Si O O Si O O O O Si Si O O O O O Si Si O Si O O O O O Si Si Si O Si Si Si Si O O O O O O Si O O O O O O O O O O Si Si Si O O Si O O Si O O O Si O O O Hf O O Hf O O O Hf O O Hf O Hf Hf O O O O Hf Hf Hf O O O Hf Hf O O O O O O O Hf Hf Hf Hf O O Hf Hf O O O O Hf O O Hf Hf O Hf O Hf O O O Hf O O O O O O Hf O O O O O O O Y O Y O Zr O O O Zr Zr O Zr O O O O O Zr O O Zr", "tags": "01001011111001110110111010011010100000000111001001101010000100000110111021211212122221222112111221122222221111111222111112112112121212122222121111111111111111111111111", "positions_angstrom": [[6.782, 2.084, 7.303], [9.372, 1.046, 10.08], [2.41, 1.189, 8.1], [6.141, 0.869, 5.063], [3.584, 7.504, 13.122], [6.708, 7.78, 6.331], [4.447, 7.531, 11.743], [10.094, 3.784, 11.85], [10.333, 5.484, 9.584], [7.118, 4.897, 16.016], [6.23, 6.245, 16.145], [4.824, 8.987, 5.184], [7.979, 6.825, 6.75], [5.407, 2.792, 11.57], [4.815, 5.86, 9.867], [4.708, 7.274, 14.31], [10.348, 5.186, 7.985], [2.462, 0.422, 9.537], [8.3, 7.428, 9.691], [9.706, 1.882, 7.705], [1.259, 0.421, 10.641], [10.372, 0.243, 14.815], [8.803, 5.912, 10.017], [5.014, 4.557, 7.5], [4.794, 2.178, 10.231], [10.426, 5.354, 6.369], [1.465, 5.712, 5.918], [0.901, 6.16, 13.584], [2.236, 9.326, 9.117], [2.702, 5.34, 8.195], [0.832, 6.586, 10.202], [10.083, 3.88, 5.813], [8.511, 3.7, 12.032], [9.359, 0.531, 8.54], [7.016, 2.098, 5.69], [4.957, 0.007, 5.791], [5.346, 5.989, 5.241], [6.513, 0.741, 8.16], [1.21, 9.049, 7.823], [5.143, 7.518, 5.851], [9.977, 2.309, 6.159], [6.735, 7.524, 10.198], [0.252, 4.896, 12.842], [2.531, 6.23, 13.301], [9.336, 6.486, 5.874], [7.905, 10.429, 8.178], [3.692, 0.969, 10.387], [2.366, 6.455, 7.068], [0.948, 1.643, 5.824], [0.342, 7.654, 13.296], [6.016, 1.334, 9.558], [7.331, 5.355, 6.939], [9.205, 8.518, 10.405], [8.602, 1.874, 5.35], [4.027, 3.397, 9.477], [1.222, 7.476, 7.614], [6.362, 3.542, 5.29], [3.753, 7.246, 6.714], [2.174, 0.802, 6.504], [5.622, 6.667, 10.996], [5.979, 4.816, 6.22], [10.334, 9.829, 8.099], [5.356, 10.391, 7.389], [4.13, 4.898, 8.816], [1.809, 9.721, 6.476], [8.43, 3.208, 18.835], [9.135, 3.514, 17.458], [3.577, 0.885, 5.684], [0.074, 4.06, 10.334], [6.299, 5.775, 12.213], [10.382, 0.953, 11.338], [8.545, 7.534, 8.069], [7.856, 5.075, 22.166], [8.179, 10.054, 19.212], [2.604, 6.194, 22.462], [2.59, 6.087, 20.366], [0.669, 6.324, 17.92], [9.606, 0.942, 22.464], [6.272, 8.606, 19.549], [7.854, 7.601, 21.974], [5.637, 2.926, 14.374], [4.354, 3.61, 23.562], [4.346, 2.353, 21.979], [6.104, 7.566, 23.925], [2.604, 0.945, 22.464], [5.365, 8.85, 16.774], [6.106, 6.192, 22.457], [4.353, 8.859, 23.56], [2.607, 4.76, 23.992], [7.695, 1.449, 13.733], [10.204, 8.815, 19.753], [0.851, 7.6, 21.976], [8.258, 8.086, 19.93], [4.368, 7.131, 16.452], [4.223, 1.623, 19.524], [6.107, 4.758, 23.986], [0.852, 2.351, 21.981], [6.065, 6.084, 20.392], [3.821, -0.164, 16.761], [6.105, 0.943, 22.462], [9.605, 2.315, 23.934], [2.602, 7.567, 23.932], [6.104, 10.007, 23.989], [2.605, 10.009, 23.99], [4.354, -0.172, 22.17], [7.854, 2.35, 21.978], [0.72, 0.63, 17.864], [9.6, 7.1, 16.586], [7.882, 1.488, 19.671], [0.841, 0.007, 19.705], [4.327, 8.484, 19.903], [2.906, 8.47, 16.056], [8.485, 7.283, 15.005], [0.854, 8.856, 23.561], [7.855, 8.855, 23.559], [9.605, 10.005, 23.99], [8.254, 7.835, 17.867], [8.602, 4.986, 16.82], [4.231, 7.004, 18.524], [7.05, 9.616, 17.605], [9.55, 6.465, 20.321], [7.855, -0.174, 22.172], [1.376, 9.27, 14.795], [6.96, 1.703, 15.678], [9.604, 7.564, 23.928], [0.898, 7.17, 19.798], [2.519, 1.034, 20.345], [7.856, 3.609, 23.559], [4.511, 3.556, 19.094], [9.604, 4.758, 23.988], [4.312, -0.346, 18.779], [0.855, 3.607, 23.565], [6.025, 1.171, 20.373], [6.103, 2.318, 23.93], [2.272, 0.428, 15.534], [0.855, -0.176, 22.171], [0.857, 5.073, 22.172], [2.603, 2.317, 23.936], [9.606, 6.192, 22.459], [4.346, 7.603, 21.976], [9.76, 1.063, 20.385], [4.354, 5.077, 22.171], [6.874, 1.134, 17.786], [2.236, 8.796, 19.729], [0.259, 3.522, 17.548], [3.477, 5.219, 16.592], [0.644, 8.436, 11.192], [9.985, 10.234, 12.311], [4.142, 3.036, 15.982], [8.974, 2.382, 16.27], [1.512, 4.885, 16.653], [7.429, 4.877, 14.419], [2.684, 8.839, 13.195], [6.418, 3.589, 16.63], [6.841, 7.002, 13.963], [4.42, 5.319, 19.806], [0.242, 8.555, 16.206], [0.627, 1.604, 16.171], [5.113, 0.89, 15.756], [3.484, 1.703, 17.608], [1.912, 3.171, 15.612], [0.168, 2.289, 12.181], [7.244, 8.737, 13.184], [8.51, 10.161, 13.844], [7.752, -0.292, 15.768], [0.613, 5.897, 15.199], [6.713, 3.554, 12.833]]}, "run_times": ["melt and quench of 2 cells with the learned potential PET-MAD, 64 runs (167 atoms): 2,131 to 6,857 s each on 4 vCPUs (AMD EPYC, Intel Xeon).", "r²SCAN relaxation, 127 runs (167 atoms): 118 to 1,053 s each on 16 vCPUs (AMD EPYC, Intel Xeon).", "HSE06 single point, 4 runs (167 atoms): 379 to 1,100 s each on 16 vCPUs (AMD EPYC)."]}